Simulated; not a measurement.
{"material": "amorphous SiO₂/largely crystalline HfO₂ with an oxide layer of 75% Nb and 25% Be", "family": "dipole layers between amorphous silica and largely crystalline hafnia", "design": {"dopant": "Nb", "codopant": "Be", "share": 25}, "added_cations_1e14_per_cm2": {"Be": 1.81, "Nb": 5.44}, "method": "Learned potentials made this structure. NEP89 quenched the two films, and PET-MAD relaxed them, and then, with every mass set to 25 u, melted the middle of the stack at 5000 K, held it at 3200 K for 4.5 ps, cooled it to 1400 K in 9 ps and then to 100 K, and relaxed it. r²SCAN at 500 eV (PAW, Γ point, dipole correction) then relaxed it for up to 12 steps, towards 0.12 eV/Å. Atoms tagged 0 stayed where the potentials put them, and those tagged 2 moved as one body. The undoped stacks' and crystalline oxides' values were calculated beforehand in the DFT code, with the same PAW files. A threshold shift is the vacuum step of a blank, which is the same stack with a layer of HfO₂, less this stack's.", "check_against_measurements": "This method missed its check: for six elements, differences between mean shifts were 0.32 V off, where 0.25 was allowed and predicting no change gives 0.44. That supports a large change's direction, and not its size. The other quantities are unchecked. No measured shift was compared for Be. No measured shift was compared for Nb.", "limits": "There is no silicon channel, gate metal or fixed charge, and the layer was put at the interface by hand. The potentials have no explicit long-range electrostatics. PET-MAD's energies favour large dipoles more than r²SCAN's do, so it probably exaggerates differences between layers. The slab's free faces can set its gap. The melt's height is fixed by an assumed volume for each oxide, which the added thickness mostly repeats.", "note": "This is one small glass. Its step scatters from glass to glass by 0.6 to 1.2 V, depending on the layer, so only the mean of many is a prediction. A state's shares are as the DFT code divides it among the atoms, and another division would give other shares.", "zero_of_the_shifts": "The blank only adds HfO₂ to HfO₂, which should shift nothing, yet its vacuum step lies 0.26 ± 0.05 V from that of the stack with no layer, for an unknown cause. So the zero of these shifts is unsure by about that much, and those from the blank were mostly more negative than the measured ones. This layer's mean shift is negative from the blank and positive from the stack with no layer, so the calculation doesn't show which way it moves a threshold.", "threshold_shift_of_all_cells_V": {"mean": -0.161, "standard_error": 0.064, "cells": 128, "mean_from_the_stack_with_no_layer": 0.104}, "r2SCAN": {"vacuum_step_hafnia_less_silica_eV": -1.37, "slab_gap_eV": 3.059, "highest_filled_state_shares": {"O": 0.95, "Si": 0.0, "Hf": 0.04, "Nb": 0.01, "Be": 0.0}, "lowest_empty_state_shares": {"O": 0.32, "Si": 0.0, "Hf": 0.04, "Nb": 0.64, "Be": 0.0}, "threshold_shift_V": 0.225, "largest_force_left_eV_per_angstrom": 0.095, "dopants": {"Be": {"effective_coordination_number": 3.0, "oxygen_bond_angstrom": 1.57, "share_of_its_oxygens_on_Si": 0.57, "share_of_its_oxygens_on_Hf": 0.43}, "Nb": {"effective_coordination_number": 4.53, "oxygen_bond_angstrom": 1.91, "share_of_its_oxygens_on_Si": 0.08, "share_of_its_oxygens_on_Hf": 0.77}}, "Si_O_Si_bridges": 45, "oxygens_on_one_Si": 7, "O_O_bonds": 0}, "structure_from_the_learned_potentials": {"cell_angstrom": [10.5, 10.5, 29.0], "elements": "O O O O O O O O O Si O O Si Si O Si Si Si O O O O O O O Si O O O O O Si O O O O O O O O O O Si Si Si O Si O O O Si O O O Si Si O O Si Si Si O Si O Si Si O O Si O Si Si O Hf O O Hf Hf Hf O O Hf Hf O O O O Hf O O O O Hf Hf Hf Hf Hf O O O O Hf Hf O O O Hf O Hf O O O Hf Hf O O Hf O O Hf O Hf O O O Hf Hf O O O O O O Hf O O O O O O O O O O O O Nb O Be Nb O O O O O Nb O O O O O Nb Be O Nb O Nb O O", "tags": "0110111011010100010100100010011100100001110011011111110100010000010011112111221212211112112211111122211222221222112122222212122111112212221211111111111111111111111111111", "positions_angstrom": [[2.528, 2.356, 7.716], [2.942, 7.949, 10.881], [9.544, 0.774, 10.227], [9.384, 2.866, 5.443], [3.518, 10.457, 11.397], [1.407, 4.27, 11.468], [9.667, 6.137, 14.972], [5.701, 1.542, 8.101], [4.939, 1.958, 10.462], [1.673, 7.727, 9.919], [9.777, 0.232, 5.713], [0.838, 6.506, 10.56], [1.121, 2.605, 8.49], [9.773, 1.268, 13.215], [4.651, 5.591, 5.173], [5.046, 5.304, 8.328], [5.757, 1.38, 6.488], [9.89, 9.796, 9.722], [10.267, 6.33, 7.529], [9.76, 3.469, 10.538], [6.161, 8.542, 7.831], [0.676, 4.146, 8.333], [7.282, 9.646, 12.748], [8.3, 8.687, 6.161], [2.06, 7.514, 8.314], [2.782, 2.344, 6.097], [4.568, 8.669, 12.942], [6.246, 7.569, 5.388], [6.214, 5.723, 7.296], [9.001, 8.72, 10.723], [0.858, 9.168, 9.917], [0.033, 5.038, 10.992], [2.756, 3.814, 5.409], [6.211, 10.37, 6.014], [7.47, 2.346, 9.894], [10.495, 1.789, 7.648], [9.468, 9.701, 8.167], [2.093, 6.323, 6.004], [4.251, 1.66, 5.875], [5.33, 8.885, 10.352], [1.467, 2.113, 9.996], [7.22, 7.124, 9.769], [6.706, 8.83, 6.334], [8.045, 3.649, 6.03], [4.089, 8.942, 11.401], [9.84, 10.153, 12.866], [3.29, 5.213, 5.992], [7.485, 5.459, 13.631], [0.617, 1.92, 12.601], [4.766, 6.636, 9.182], [4.222, 1.367, 11.74], [5.604, 4.046, 9.149], [8.553, 1.918, 12.325], [9.742, 5.353, 12.376], [1.117, 7.121, 7.043], [8.824, 2.174, 10.738], [1.428, 1.684, 5.448], [7.371, 4.934, 5.201], [9.78, 4.975, 8.295], [1.595, 2.668, 11.544], [6.162, 5.963, 5.69], [6.855, 2.518, 6.053], [9.676, 9.382, 6.597], [8.59, 4.231, 7.469], [10.389, 1.69, 6.017], [5.892, 7.822, 9.268], [3.717, 4.89, 7.522], [0.492, 8.458, 6.351], [8.727, 9.097, 12.377], [9.314, 5.635, 9.754], [5.952, 2.49, 9.379], [8.959, 6.134, 13.499], [3.496, 9.126, 23.827], [3.617, 4.259, 18.555], [0.34, 5.367, 20.133], [3.51, 5.517, 20.123], [1.746, 2.725, 23.396], [1.747, 7.974, 23.394], [8.469, 2.368, 16.269], [6.998, 6.685, 23.763], [5.316, 5.767, 18.075], [3.496, 5.31, 22.296], [5.247, 7.973, 23.395], [10.281, 2.719, 19.847], [6.725, 5.546, 20.219], [7.594, 0.814, 17.25], [6.939, 0.596, 20.049], [0.0, 0.06, 22.296], [0.039, 8.057, 20.184], [8.161, 7.654, 17.271], [10.494, 3.876, 23.82], [5.245, 9.44, 22.007], [1.609, 1.846, 19.756], [5.136, 1.505, 19.733], [5.233, 6.995, 19.784], [6.971, 9.454, 17.646], [7.017, 4.542, 18.491], [6.84, 8.207, 19.808], [10.497, 6.686, 23.763], [3.498, 1.436, 23.769], [1.747, 4.189, 22.005], [5.775, 9.813, 13.978], [3.374, 9.509, 18.489], [8.749, 9.444, 22.003], [1.749, 1.463, 21.815], [8.75, 6.715, 21.809], [8.746, 2.723, 23.389], [10.498, 9.127, 23.821], [8.906, 0.986, 19.397], [6.994, 3.874, 23.816], [5.243, 1.461, 21.809], [6.998, 1.434, 23.76], [8.719, 7.518, 19.703], [1.509, 6.955, 19.664], [5.246, 6.712, 21.811], [1.431, 9.105, 18.045], [5.245, 2.724, 23.39], [8.746, 4.192, 22.002], [8.752, 1.464, 21.807], [10.496, 5.309, 22.294], [1.749, 6.711, 21.811], [6.997, 0.058, 22.294], [3.742, 3.14, 16.685], [3.497, 3.877, 23.822], [4.953, 0.969, 15.173], [6.996, 5.309, 22.294], [3.497, 0.059, 22.3], [8.741, 9.5, 18.788], [3.558, 0.179, 20.165], [5.154, 6.093, 15.299], [0.406, 6.614, 17.742], [7.041, 2.61, 14.8], [1.75, 9.438, 22.003], [8.748, 7.976, 23.391], [4.827, 0.472, 17.866], [3.496, 6.684, 23.766], [10.497, 1.435, 23.766], [5.244, 4.19, 22.0], [2.932, 6.05, 17.421], [6.997, 9.125, 23.82], [2.311, 0.893, 17.993], [8.31, 2.956, 18.536], [0.171, 0.339, 20.186], [9.927, 3.799, 16.779], [10.132, 1.088, 17.523], [2.034, 0.723, 15.555], [4.273, 7.054, 16.673], [6.43, 9.121, 15.715], [5.65, 2.15, 14.098], [6.286, 4.575, 14.784], [3.407, 8.651, 16.347], [3.441, 2.73, 19.944], [7.213, 4.372, 16.475], [5.372, 1.138, 12.88], [10.37, 8.958, 15.87], [0.819, 10.398, 16.794], [3.062, 2.389, 12.164], [8.774, 5.597, 18.723], [5.519, 3.222, 18.775], [5.133, 8.303, 18.051], [5.005, 3.606, 13.958], [9.788, 7.278, 16.472], [8.618, 7.074, 10.06], [1.628, 3.679, 18.481], [10.188, 4.166, 18.59], [8.883, 7.678, 13.096], [3.657, 1.374, 16.422], [3.321, 8.0, 19.788], [9.574, 1.487, 14.802]]}, "structure_after_r2SCAN": {"cell_angstrom": [10.5, 10.5, 29.0], "elements": "O O O O O O O O O Si O O Si Si O Si Si Si O O O O O O O Si O O O O O Si O O O O O O O O O O Si Si Si O Si O O O Si O O O Si Si O O Si Si Si O Si O Si Si O O Si O Si Si O Hf O O Hf Hf Hf O O Hf Hf O O O O Hf O O O O Hf Hf Hf Hf Hf O O O O Hf Hf O O O Hf O Hf O O O Hf Hf O O Hf O O Hf O Hf O O O Hf Hf O O O O O O Hf O O O O O O O O O O O O Nb O Be Nb O O O O O Nb O O O O O Nb Be O Nb O Nb O O", "tags": "0110111011010100010100100010011100100001110011011111110100010000010011112111221212211112112211111122211222221222112122222212122111112212221211111111111111111111111111111", "positions_angstrom": [[2.528, 2.356, 7.716], [2.918, 7.901, 10.867], [9.52, 0.767, 10.224], [9.384, 2.866, 5.443], [3.453, 10.431, 11.284], [1.354, 4.239, 11.466], [9.218, 6.098, 14.925], [5.701, 1.542, 8.101], [4.786, 2.027, 10.384], [1.643, 7.703, 9.913], [9.777, 0.232, 5.713], [0.803, 6.488, 10.559], [1.121, 2.605, 8.49], [9.725, 1.172, 13.199], [4.651, 5.591, 5.173], [5.046, 5.304, 8.328], [5.757, 1.38, 6.488], [9.884, 9.796, 9.714], [10.267, 6.33, 7.529], [9.698, 3.452, 10.553], [6.161, 8.542, 7.831], [0.676, 4.146, 8.333], [7.237, 9.676, 12.658], [8.3, 8.687, 6.161], [2.06, 7.514, 8.314], [2.782, 2.344, 6.097], [4.512, 8.664, 12.881], [6.246, 7.569, 5.388], [6.214, 5.723, 7.296], [8.97, 8.709, 10.657], [0.842, 9.153, 9.928], [-0.015, 5.019, 11.002], [2.756, 3.814, 5.409], [6.211, 10.37, 6.014], [7.396, 2.297, 9.957], [10.495, 1.789, 7.648], [9.468, 9.701, 8.167], [2.093, 6.323, 6.004], [4.251, 1.66, 5.875], [5.305, 8.887, 10.317], [1.421, 2.092, 9.996], [7.194, 7.098, 9.777], [6.706, 8.83, 6.334], [8.045, 3.649, 6.03], [4.047, 8.929, 11.339], [9.809, 10.066, 12.818], [3.29, 5.213, 5.992], [7.259, 5.374, 13.325], [0.554, 1.877, 12.612], [4.75, 6.635, 9.175], [4.132, 1.347, 11.648], [5.635, 4.061, 9.142], [8.515, 1.857, 12.337], [9.72, 5.319, 12.404], [1.117, 7.121, 7.043], [8.776, 2.149, 10.754], [1.428, 1.684, 5.448], [7.371, 4.934, 5.201], [9.78, 4.975, 8.295], [1.521, 2.635, 11.547], [6.162, 5.963, 5.69], [6.855, 2.518, 6.053], [9.676, 9.382, 6.597], [8.59, 4.231, 7.469], [10.389, 1.69, 6.017], [5.882, 7.811, 9.256], [3.717, 4.89, 7.522], [0.492, 8.458, 6.351], [8.654, 9.067, 12.295], [9.295, 5.625, 9.749], [5.91, 2.494, 9.378], [8.725, 6.072, 13.373], [3.125, 9.066, 23.617], [3.267, 4.189, 18.358], [0.049, 5.296, 19.925], [3.162, 5.464, 19.906], [1.376, 2.666, 23.187], [1.377, 7.914, 23.185], [8.235, 2.33, 16.143], [6.628, 6.625, 23.554], [4.982, 5.713, 17.864], [3.125, 5.25, 22.086], [4.876, 7.914, 23.186], [9.954, 2.678, 19.719], [6.378, 5.533, 20.011], [7.309, 0.826, 17.13], [6.565, 0.553, 19.836], [-0.37, 0.001, 22.086], [-0.359, 7.999, 19.974], [7.773, 7.573, 17.273], [10.124, 3.816, 23.61], [4.875, 9.381, 21.797], [1.264, 1.761, 19.53], [4.758, 1.449, 19.527], [4.856, 6.944, 19.578], [6.608, 9.487, 17.558], [6.678, 4.508, 18.287], [6.424, 8.212, 19.698], [10.127, 6.627, 23.553], [3.127, 1.376, 23.559], [1.377, 4.13, 21.795], [5.708, 9.832, 13.871], [3.021, 9.432, 18.232], [8.378, 9.385, 21.793], [1.378, 1.403, 21.605], [8.379, 6.656, 21.599], [8.376, 2.664, 23.18], [10.127, 9.068, 23.611], [8.553, 0.973, 19.24], [6.623, 3.814, 23.606], [4.873, 1.402, 21.599], [6.627, 1.375, 23.55], [8.291, 7.5, 19.535], [1.124, 6.932, 19.467], [4.876, 6.653, 21.602], [1.081, 9.097, 17.734], [4.874, 2.664, 23.18], [8.376, 4.133, 21.792], [8.382, 1.405, 21.597], [10.126, 5.25, 22.085], [1.379, 6.652, 21.602], [6.626, -0.002, 22.084], [3.43, 3.064, 16.484], [3.126, 3.817, 23.613], [4.748, 0.941, 15.017], [6.625, 5.25, 22.085], [3.126, -0.001, 22.091], [8.365, 9.487, 18.65], [3.177, 0.118, 19.936], [4.963, 6.052, 15.09], [0.067, 6.595, 17.56], [6.89, 2.566, 14.62], [1.379, 9.378, 21.793], [8.378, 7.917, 23.182], [4.531, 0.38, 17.664], [3.126, 6.625, 23.557], [10.126, 1.375, 23.557], [4.874, 4.131, 21.791], [2.614, 5.97, 17.166], [6.627, 9.066, 23.61], [2.019, 0.845, 17.732], [8.01, 2.94, 18.36], [-0.178, 0.277, 19.987], [9.64, 3.777, 16.607], [9.858, 1.099, 17.425], [1.772, 0.636, 15.305], [3.978, 6.958, 16.447], [6.29, 9.128, 15.607], [5.48, 2.113, 13.992], [6.085, 4.549, 14.571], [3.14, 8.571, 16.123], [3.087, 2.669, 19.751], [6.934, 4.346, 16.291], [5.315, 1.12, 12.748], [9.896, 8.969, 15.748], [0.459, 10.43, 16.523], [2.974, 2.321, 12.169], [8.453, 5.527, 18.595], [5.194, 3.173, 18.603], [4.792, 8.224, 17.85], [4.792, 3.54, 13.839], [9.38, 7.28, 16.378], [8.602, 7.081, 10.031], [1.297, 3.588, 18.281], [9.854, 4.106, 18.436], [8.695, 7.605, 12.932], [3.366, 1.312, 16.197], [2.937, 7.953, 19.556], [9.488, 1.312, 14.801]]}, "run_times": ["melt and quench of 2 cells with the learned potential PET-MAD, 64 runs (169 atoms): 3,645 to 6,798 s each on 4 vCPUs (AMD EPYC).", "r²SCAN relaxation, 128 runs (169 atoms): 113 to 1,267 s each on 16 vCPUs (AMD EPYC, Intel Xeon).", "HSE06 single point, 4 runs (169 atoms): 490 to 841 s each on 16 vCPUs (AMD EPYC, Intel Xeon)."]}